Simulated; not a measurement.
{"formula": "Mg2InCr3S8", "space_group": "R-3m", "property": "refractive index and optical absorption", "method": {"name": "r²SCAN by independent particles, moved to HSE06's gap, without excitons, local fields, phonons or spin–orbit coupling", "program": "dft", "known_error": "We have no test on magnets, and in our tests on 54 other crystals with direct gaps over 1.2 eV, it missed the refractive index measured below the gap by 3% on average."}, "notes": ["In a magnet one shift for all transitions is crude, and those within an ion's own shell, which colour many such crystals, are missing.", "Spin–orbit coupling, which is left out, may change the gap and this spectrum.", "HSE06 can open a false gap in a magnetic chalcogenide, pnictide or intermetallic compound of V, Cr, Fe, Co or Ni that is really a metal, or make a real gap far too wide: in one of our tests three times the measured one.", "The onsets share the error of HSE06's gap. In our tests on 44 magnetic insulators of 3d metals, HSE06 missed the measured gap, mostly an edge of absorption, by 0.7 eV on average, and was usually too wide.", "The remaining notes are on the crystal's structure and ground state.", "r²SCAN can choose the wrong magnetic order, or give one to a crystal that really has none."], "caution": "The crystal's structure or ground state is in some doubt; see the notes after the results.", "values": {"refractive_index_at_long_wavelengths": 2.56, "electronic_permittivity": 6.53, "refractive_index_at_589_nm": 2.77, "refractive_index_at_589_nm_by_polarisation": {"across c": 2.8, "along c": 2.72}, "birefringence_at_long_wavelengths": 0.049, "birefringence_at_589_nm": 0.078, "abbe_number": null, "onset_of_direct_absorption_at_1_per_μm_eV": 2.8, "onset_above_band_gap_eV": 0.11, "onset_of_direct_absorption_at_10_per_μm_eV": 2.95, "direct_absorption_at_589_nm_per_μm": 0, "efficiency_of_an_ideal_solar_cell_0.5_μm_thick_by_direct_absorption_percent": 6.9}, "structure": {"cell": {"a": 7.269, "c": 18.119}, "sites": [["Mg", "6c", 0, 0, 0.3748], ["In", "3a", 0, 0, 0], ["Cr", "9d", 0.5, 0, 0.5], ["S", "6c", 0, 0, 0.2376], ["S", "18h", 0.1556, 0.8444, 0.0933]], "relaxed_in": "r²SCAN", "starting_structure": "a calculated one from the Materials Project"}, "ground_state": {"method": "r²SCAN", "program": "dft", "energy_above_hull_meV_per_atom": 18, "magnetic_order": "antiferromagnetic"}, "notes_on_the_results": {"notes": ["Every transition is moved up by 0.72 eV, which makes the least direct gap 2.74 eV, as in HSE06. The band gap in HSE06 is 2.69 eV, and without phonons nothing is absorbed between the two.", "The transition across r²SCAN's least direct gap is forbidden or nearly so: its Kane energy 2|p|²/m is under 0.01 eV. The first transition at that point whose mean Kane energy is 1 eV or more lies 1.01 eV higher.", "The polarisations' onsets lie close together: their spread, from where one reaches 1 per μm to where all do, is 0.04 eV.", "Up to 10 eV, the mean ε₂, smoothed, has peaks of 7.2 at 4.6 eV and 7.6 at 5.5 eV.", "The mean index rises by 0.2304 from 656 to 486 nm, for an Abbe number of 7.7, which doesn't count, since the crystal absorbs at or near those wavelengths.", "Sunlight (AM1.5G) offers 4.1 mA/cm² above the band gap of 2.69 eV, of which a film 500 nm thick on a mirror, with no reflection at its front, absorbs 3.1. With only the radiative loss of a perfect absorber with that gap, a film's efficiency would be 6.9%.", "The remaining notes are on the crystal's structure and ground state.", "Without a U, the gap in r²SCAN of a compound with moments on an open d shell can be several times too narrow."]}, "run_times": {"this_property": ["HSE06 single point with band energies (28 atoms, 16 k-points, bands at 2 k-points, spin-polarised): 55 s on 16 vCPUs (AMD EPYC).", "r²SCAN single point with independent-particle optics, 2 runs (28 atoms, 75 k-points, spin-polarised): 29 s (1 k-point for the optics, 75 empty bands) and 16 min (137 empty bands) on 16 vCPUs (AMD EPYC).", "Together these used 4.7 vCPU-hours."]}}